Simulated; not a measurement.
{"formula": "C11H17NO4", "space_group": "Cc", "property": "effective masses", "method": {"name": "r²SCAN+rVV10 without spin–orbit coupling or phonons, as the bare bands' conductivity masses, averaged over each edge's carriers at 300 K", "program": "The DFT code and BoltzTraP2 26.3.1"}, "notes": ["A carrier's mass is the harmonic mean over directions.", "The distance to the next band is the least at one k-point, among the states within 0.1 eV of the edge.", "A density-of-states mass gives the effective density of states at 300 K, and can lie under the conductivity mass where a band isn't parabolic.", "Values are capped at 50 mₑ. A heavier mass is only rough, and the interpolation's noise can make it far too light.", "Coordinates of k are in the reciprocal axes of the conventional cell.", "The remaining notes are on the crystal's structure and ground state.", "In a crystal of molecules, the gap in r²SCAN+rVV10 was typically 35 to 45% narrower than by G₀W₀ in our tests."], "structure": {"cell": {"a": 5.982, "b": 17.677, "c": 10.826, "beta": 91.33}, "sites": [["C", "4a", 0, 0.0138, 0], ["C", "4a", 0.0095, 0.3009, 0.8348], ["C", "4a", 0.0471, 0.0482, 0.8711], ["C", "4a", 0.1081, 0.1803, 0.2783], ["C", "4a", 0.1249, 0.3491, 0.2528], ["C", "4a", 0.178, 0.0218, 0.5783], ["C", "4a", 0.2915, 0.4455, 0.3901], ["C", "4a", 0.2956, 0.4731, 0.9404], ["C", "4a", 0.3159, 0.2266, 0.2541], ["C", "4a", 0.3463, 0.4169, 0.5235], ["C", "4a", 0.3786, 0.2271, 0.1188], ["H", "4a", -0.0328, 0.198, 0.2202], ["H", "4a", 0.0333, 0.2413, 0.6064], ["H", "4a", 0.0225, 0.457, 0.2609], ["H", "4a", 0.0549, 0.3578, 0.8053], ["H", "4a", 0.0639, 0.1844, 0.3754], ["H", "4a", 0.101, 0.0075, 0.8025], ["H", "4a", 0.1418, 0.1009, 0.8706], ["H", "4a", 0.1542, 0.264, 0.8251], ["H", "4a", 0.1462, 0.1213, 0.2578], ["H", "4a", 0.1621, 0.4575, 1.0026], ["H", "4a", 0.2161, 0.4252, 0.5912], ["H", "4a", 0.2468, 0.252, 0.061], ["H", "4a", 0.2925, 0.1205, 0.6247], ["H", "4a", 0.3343, 0.4288, 0.8744], ["H", "4a", 0.4283, 0.362, 0.5304], ["H", "4a", 0.4043, 0.1687, 0.0894], ["H", "4a", 0.4638, 0.1969, 0.4317], ["O", "4a", 0.1586, 0.096, 0.581], ["O", "4a", 0.2861, 0.3054, 0.2986], ["O", "4a", 0.329, 0.0135, 0.1309], ["O", "4a", 0.4856, 0.1708, 0.6728], ["N", "4a", 0.1255, 0.4188, 0.3039]], "relaxed_in": "r²SCAN+rVV10", "starting_structure": "a measured one from the Crystallography Open Database"}, "values": {"electron_mass_mₑ": 13, "electron_masses_by_direction_mₑ": {"at 23° from the normal to the bc plane": 5.5, "at 6° from [10−1]": 17, "along b": "over 50"}, "electron_density_of_states_mass_mₑ": 10, "effective_density_of_conduction_states_at_300_K_per_cm3": 8.1e+20, "conduction_bottom_at": "Γ", "distance_to_the_next_conduction_band_eV": 0.0, "hole_mass_mₑ": 7.4, "hole_masses_by_direction_mₑ": {"normal to the bc plane": 3.1, "along c": 19, "along b": 42}, "hole_density_of_states_mass_mₑ": 7.4, "effective_density_of_valence_states_at_300_K_per_cm3": 5e+20, "valence_top_at": "zone-boundary point k = (0, 1, 0)", "distance_to_the_next_valence_band_eV": 0.0}, "ground_state": {"method": "r²SCAN+rVV10", "program": "dft", "energy_above_hull_meV_per_atom": 187, "magnetic_order": "none"}, "notes_on_the_results": {"notes": ["The conduction band comes within 0.02 eV of its bottom at the zone-boundary point k = (0, 1, 0) too.", "Electrons, whose edge lies at Γ: 5.54 mₑ at 23° from the normal to the bc plane, 17.3 at 6° from [10−1] and 810 along b, with a harmonic mean of 12.5. Their band comes within 0.02 eV of that edge at the zone-boundary point k = (0, 1, 0), where the gap counts as direct. Their density-of-states mass, with all bands and valleys, is 10.1 mₑ. At the edge's own wavevector, the next band lies 0.07 eV higher. Among the states within 0.1 eV of the edge, that vertical distance falls to zero.", "The remaining notes are on the crystal's structure and ground state.", "Its volume ends 9% smaller than in the measured structure from which it began. The calculation leaves out thermal and zero-point expansion."], "on_the_method": {"known_error": "We have no test on crystals of molecules or on bands as narrow as its electrons' and holes', whose masses depend strongly on the functional, and whose real carriers often hop as small polarons."}}, "run_times": {"this_property": ["r²SCAN+rVV10 single point with band energies, 5 runs (66 atoms, 24 k-points): from 18 s (bands at 12 k-points) to 2.8 min (bands at 320 k-points) on 16 vCPUs (Intel Xeon), summing to 7.6 min.", "BoltzTraP2, band interpolation and Boltzmann transport (66 atoms, 6 bands, 198 irreducible k-points): 3 s on 4 vCPUs (Intel Xeon).", "Together these used 2.0 vCPU-hours."]}}